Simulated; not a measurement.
{"formula": "Ba8SrSb6", "space_group": "R-3", "property": "infrared spectrum", "method": {"name": "r²SCAN+rVV10, from the harmonic vibrations at Γ and the Born charges, with the response to a field in r²SCAN", "program": "dft", "known_error": "In our tests of r²SCAN on 200 measured infrared and Raman lines of 41 crystals, half of the frequencies were within 1.6% and nine in ten within 7%, soft ones worst, but no intensity was compared with a measurement."}, "notes": ["By symmetry, the optical modes are 7Ag + 7Eg, seen in Raman spectra alone; and 7Au + 7Eu, seen in infrared spectra alone.", "Only a few kinds of bond are examined in naming a mode's motion, so it may also stretch others.", "The lines are at their harmonic, transverse frequencies. Stability away from Γ wasn't calculated. Intensities are areas, averaged over directions and for a mole of the formula as it's written. A relative one has the largest as 100, and is null where symmetry forbids the line. Brackets give the direction of the field that is absorbed. Only the main shares of the kinetic energy are given.", "The values leave out spin–orbit coupling."], "caution": "The crystal's structure or ground state is in some doubt; see the notes after the results.", "structure": {"cell": {"a": 10.132, "c": 21.972}, "sites": [["Ba", "6c", 0, 0, 0.3337], ["Ba", "18f", 0.0012, 0.3323, 0.2324], ["Sr", "3a", 0, 0, 0], ["Sb", "18f", 0.0009, 0.3292, 0.0699]], "relaxed_in": "r²SCAN+rVV10", "starting_structure": "a calculated one from the Alexandria database"}, "values": {"infrared_active_lines": 14, "strongest_line_cm-1": 113, "its_intensity_km_per_mol": 833, "total_intensity_km_per_mol": 2800, "highest_polar_longitudinal_frequency_cm-1": 141, "lines": [{"frequency_cm-1": 41, "symmetry": "Ag", "relative_intensity": null, "raman_active": true, "kinetic_energy": "Ba 85%"}, {"frequency_cm-1": 42, "symmetry": "Au (∥ c)", "relative_intensity": 0, "raman_active": false, "kinetic_energy": "Ba 56%, Sb 23%, Sr 21%"}, {"frequency_cm-1": 44, "symmetry": "Eg", "relative_intensity": null, "raman_active": true, "kinetic_energy": "Ba 92%"}, {"frequency_cm-1": 47, "symmetry": "Eu (⊥ c)", "relative_intensity": 0, "raman_active": false, "kinetic_energy": "Ba 66%, Sr 24%"}, {"frequency_cm-1": 60, "symmetry": "Eg", "relative_intensity": null, "raman_active": true, "kinetic_energy": "Ba 58%, Sb 42%"}, {"frequency_cm-1": 61, "symmetry": "Ag", "relative_intensity": null, "raman_active": true, "kinetic_energy": "Ba 70%, Sb 30%"}, {"frequency_cm-1": 62, "symmetry": "Eg", "relative_intensity": null, "raman_active": true, "kinetic_energy": "Ba 74%, Sb 26%"}, {"frequency_cm-1": 64, "symmetry": "Au (∥ c)", "relative_intensity": 0, "raman_active": false, "kinetic_energy": "Ba 75%, Sb 22%"}, {"frequency_cm-1": 64, "symmetry": "Eu (⊥ c)", "relative_intensity": 5, "raman_active": false, "kinetic_energy": "Ba 77%, Sb 20%"}, {"frequency_cm-1": 69, "symmetry": "Ag", "relative_intensity": null, "raman_active": true, "kinetic_energy": "Ba 76%, Sb 24%"}, {"frequency_cm-1": 70, "symmetry": "Au (∥ c)", "relative_intensity": 0, "raman_active": false, "kinetic_energy": "Ba 64%, Sb 35%"}, {"frequency_cm-1": 71, "symmetry": "Ag", "relative_intensity": null, "raman_active": true, "kinetic_energy": "Ba 52%, Sb 48%"}, {"frequency_cm-1": 75, "symmetry": "Eu (⊥ c)", "relative_intensity": 74, "raman_active": false, "kinetic_energy": "Ba 56%, Sr 30%"}, {"frequency_cm-1": 82, "symmetry": "Eg", "relative_intensity": null, "raman_active": true, "kinetic_energy": "Sb 61%, Ba 39%", "motion": "stretches Ba–Sb"}, {"frequency_cm-1": 83, "symmetry": "Au (∥ c)", "relative_intensity": 19, "raman_active": false, "kinetic_energy": "Sr 38%, Ba 35%, Sb 27%"}, {"frequency_cm-1": 85, "symmetry": "Eu (⊥ c)", "relative_intensity": 4, "raman_active": false, "kinetic_energy": "Sb 61%, Ba 20%, Sr 19%", "motion": "stretches Ba–Sb"}, {"frequency_cm-1": 89, "symmetry": "Au (∥ c)", "relative_intensity": 77, "raman_active": false, "kinetic_energy": "Sb 57%, Sr 23%, Ba 20%", "motion": "stretches Ba–Sb"}, {"frequency_cm-1": 98, "symmetry": "Ag", "relative_intensity": null, "raman_active": true, "kinetic_energy": "Sb 76%, Ba 24%", "motion": "stretches Ba–Sb"}, {"frequency_cm-1": 99, "symmetry": "Eg", "relative_intensity": null, "raman_active": true, "kinetic_energy": "Ba 52%, Sb 48%"}, {"frequency_cm-1": 102, "symmetry": "Eu (⊥ c)", "relative_intensity": 6, "raman_active": false, "kinetic_energy": "Sb 72%, Ba 22%"}, {"frequency_cm-1": 110, "symmetry": "Eu (⊥ c)", "relative_intensity": 50, "raman_active": false, "kinetic_energy": "Ba 59%, Sb 31%"}, {"frequency_cm-1": 110, "symmetry": "Eg", "relative_intensity": null, "raman_active": true, "kinetic_energy": "Sb 54%, Ba 46%", "motion": "stretches Ba–Sb"}, {"frequency_cm-1": 111, "symmetry": "Au (∥ c)", "relative_intensity": 0, "raman_active": false, "kinetic_energy": "Ba 58%, Sb 32%", "motion": "stretches Ba–Sb"}, {"frequency_cm-1": 111, "symmetry": "Ag", "relative_intensity": null, "raman_active": true, "kinetic_energy": "Sb 66%, Ba 34%", "motion": "stretches Ba–Sb"}, {"frequency_cm-1": 113, "symmetry": "Eu (⊥ c)", "relative_intensity": 100, "raman_active": false, "kinetic_energy": "Sb 54%, Ba 43%", "motion": "stretches Ba–Sb"}, {"frequency_cm-1": 116, "symmetry": "Ag", "relative_intensity": null, "raman_active": true, "kinetic_energy": "Ba 59%, Sb 41%", "motion": "stretches Ba–Sb"}, {"frequency_cm-1": 118, "symmetry": "Eg", "relative_intensity": null, "raman_active": true, "kinetic_energy": "Sb 60%, Ba 40%", "motion": "stretches Ba–Sb"}, {"frequency_cm-1": 119, "symmetry": "Au (∥ c)", "relative_intensity": 0, "raman_active": false, "kinetic_energy": "Sb 66%, Ba 34%", "motion": "stretches Ba–Sb"}]}, "ground_state": {"method": "r²SCAN+rVV10", "program": "dft", "energy_above_hull_meV_per_atom": 35, "magnetic_order": "none"}, "notes_on_the_results": {"notes": ["The Born charges, as means over directions and each element's atoms, are 2.25 for Ba, 2.37 for Sr and −3.40 for Sb. A line's dipole needn't follow from the mean Born charges, since their principal values run from 1.43 to 3.31 for Ba and from 1.22 to 2.95 for Sr.", "The remaining notes are on the crystal's structure and ground state.", "In r²SCAN+rVV10, a gap as narrow as this crystal's is often half the real one, or less."]}, "run_times": {"this_property": ["r²SCAN+rVV10 finite-difference Γ-point phonons with their ground state (15 atoms, 4×4×4 k-mesh): 6.2 min on 16 vCPUs (Intel Xeon).", "r²SCAN DFPT permittivity and Born charges with their ground state (15 atoms, 4×4×4 k-mesh, further k-points of its own for the field's response): 93 s on 16 vCPUs (AMD EPYC).", "Together these used 2.1 vCPU-hours."]}}